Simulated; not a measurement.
{"formula": "CaGeSi", "space_group": "R-3m", "property": "Bader charges", "method": {"name": "r²SCAN, with Bader's analysis of the density", "program": "our DFT code", "known_error": "In our tests on over 100 crystals, our DFT code's and VASP's mean charges of an element differed by 0.01 e in the median, and by about 0.3 e at most, in perchlorates, where our DFT code's match a calculation with all the electrons."}, "notes": ["A Bader charge is not an oxidation state: in a salt it's usually smaller, and in an alloy it also counts how the atoms share the space.", "Our own script averages the atoms' charges, and gives any maximum of the density on a bond between two like atoms of a non-metal or metalloid to those atoms.", "Electrons between the atoms, as in an electride, count as an atom's unless the density has a maximum there."], "caution": "The crystal's structure or ground state is in some doubt; see the notes after the results.", "structure": {"cell": {"a": 3.9, "c": 31.569}, "sites": [["Ca", "3a", 0, 0, 0], ["Ca", "3b", 0, 0, 0.5], ["Ge", "6c", 0, 0, 0.0998], ["Si", "6c", 0, 0, 0.4006]], "relaxed_in": "r²SCAN", "starting_structure": "a calculated one from the Alexandria database"}, "values": {"mean_charges_e": {"Ca": 1.37, "Ge": -0.85, "Si": -0.52}, "mean_basin_volumes_Å3": {"Ca": 14.8, "Ge": 28.1, "Si": 26.4}}, "ground_state": {"method": "r²SCAN", "program": "our DFT code", "energy_above_hull_meV_per_atom": 21, "magnetic_order": "none"}, "notes_on_the_results": {"notes": ["The remaining notes are on the crystal's structure and ground state.", "Another structure of this formula, one from OQMD in space group R-3m too but with its atoms arranged differently, lies 11 meV per atom below the crystal."]}, "run_times": {"this_property": ["Our DFT code, r²SCAN single point with Bader charges (6 atoms, 784 k-points): 20 s on 4 vCPUs (Intel Xeon)."]}}